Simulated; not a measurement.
{"material": "amorphous As₃₇Ge₂₄Se₃₉", "nominal_atomic_percent": {"As": 37.0, "Ge": 24.0, "Se": 39.0}, "how_its_cells_were_made": "A learned potential (a NEP) cooled 6 melts of about 99 atoms (starting temperature 1200 K) at 0.7 K/ps, under 0.3 GPa, and another, PET-MAD, annealed them. VASP, in r²SCAN+rVV10 without spin, then relaxed each glass's atoms and volume at 0 K. The melts were cooled under a load, which was chosen to bring six trial glasses near their measured densities. So fast a quench leaves more disorder than a real glass has, and the composition may really crystallise or unmix.", "cell": "Number 2 of 6. One cell's values scatter about the glass's.", "atoms_in_the_cell": {"As": 36, "Ge": 24, "Se": 38}, "structure": {"method": "A learned potential's quench, last relaxed in r²SCAN+rVV10 by our DFT code.", "cubic_cell_side_angstrom": 13.9, "positions_angstrom": {"As": [[8.41, 12.04, 12.86], [2.02, 2.24, 1.56], [6.78, 10.18, 13.25], [5.52, 0.01, 0.58], [4.98, 1.99, 9.41], [2.85, 3.09, 10.08], [5.97, 10.78, 1.63], [2.21, 11.38, 5.33], [3.17, 9.88, 8.88], [2.28, 7.58, 9.3], [7.8, 1.58, 7.77], [6.86, 13.25, 11.19], [0.68, 1.08, 5.63], [13.08, 3.02, 13.01], [1.39, 8.5, 2.55], [1.87, 13.17, 7.0], [5.5, 1.12, 12.32], [6.18, 7.93, 10.87], [3.48, 9.56, 6.45], [6.94, 13.21, 8.58], [10.22, 0.01, 8.93], [10.49, 4.79, 8.45], [9.18, 1.46, 12.95], [1.24, 6.09, 2.09], [1.45, 0.4, 0.02], [5.63, 9.88, 9.44], [7.24, 2.9, 12.37], [0.22, 13.11, 1.8], [2.6, 6.37, 7.12], [12.06, 0.63, 7.4], [10.51, 6.88, 7.09], [13.72, 4.59, 11.22], [3.52, 10.92, 1.78], [2.77, 2.31, 6.25], [0.24, 6.35, 6.42], [2.61, 9.03, 0.39]], "Ge": [[3.4, 12.8, 0.15], [11.61, 10.36, 3.07], [1.63, 0.57, 3.34], [4.62, 1.79, 2.26], [13.13, 9.19, 1.45], [11.17, 12.19, 10.5], [0.92, 5.15, 4.35], [3.81, 5.69, 2.22], [8.06, 0.94, 5.34], [13.46, 3.13, 1.92], [12.95, 7.93, 12.62], [12.66, 1.24, 11.37], [10.65, 3.41, 13.5], [5.39, 11.26, 11.47], [8.19, 2.88, 2.03], [4.48, 6.65, 9.69], [8.84, 7.74, 4.09], [7.44, 6.92, 9.0], [13.74, 13.05, 8.36], [8.45, 11.28, 4.61], [11.25, 13.07, 5.66], [11.51, 5.6, 10.61], [5.85, 8.34, 2.18], [2.07, 4.05, 7.91]], "Se": [[4.31, 4.72, 11.1], [3.14, 11.79, 11.86], [8.67, 0.73, 1.25], [0.67, 0.68, 10.05], [10.29, 4.03, 1.9], [9.81, 11.42, 6.54], [11.93, 13.19, 12.51], [3.04, 3.96, 4.53], [7.09, 2.84, 4.18], [9.94, 5.38, 12.39], [6.57, 3.89, 0.54], [4.61, 13.58, 8.63], [4.48, 7.47, 3.89], [7.24, 9.29, 5.0], [11.66, 7.46, 0.66], [9.47, 10.64, 11.2], [13.6, 10.14, 13.18], [12.39, 0.84, 1.89], [9.14, 8.39, 8.31], [10.72, 1.99, 10.19], [3.84, 13.76, 3.75], [6.76, 12.92, 4.68], [8.95, 5.86, 5.54], [5.59, 6.57, 7.53], [13.19, 3.46, 4.35], [12.88, 11.02, 9.29], [11.15, 8.32, 4.24], [13.59, 4.36, 7.74], [11.83, 7.95, 10.55], [0.87, 6.38, 12.43], [5.76, 2.78, 7.27], [8.26, 4.71, 9.21], [9.54, 11.34, 2.47], [7.96, 7.13, 1.98], [12.89, 11.85, 4.48], [10.19, 0.85, 4.33], [1.08, 9.43, 6.17], [4.45, 7.41, 0.33]]}}, "density": {"method": "The volume that VASP's r²SCAN+rVV10 gave after the learned potential's quench.", "known_error": "It was about 4% under the measured density in 32 chalcogenide glasses and films.", "g_per_cm3": 4.6}, "thermal_conductivity": {"method": "Calculated by the harmonic theory of Allen and Feldman, in r²SCAN+rVV10 without spin, by our plane-wave PAW DFT code. That relaxed the cell's atoms again at its volume, to 0.003 eV/Å, and found its force constants by perturbation theory, at 300 eV and Γ. They were interpolated to 4×4×4 wavevectors, with the long-ranged forces of the Born charges. A mode's diffusivity sums its couplings to the others by the heat flux, and we gave that sum's delta function a Gaussian's standard deviation of 0.47 meV, which is four spacings of the lower half of the modes. The modes have Bose–Einstein statistics, and the structure is frozen at every temperature. Anharmonicity, the long free paths of sound waves, any electrons' heat and a film's interfaces are left out.", "known_error": "It usually reads low, and it failed its check on changes. For about 35 chalcogenide glasses and films at room temperature, it gave a median of about 0.75 of the measured value, and 0.6 to 1.15 for eight in ten. Most bulk selenides read about 0.7, as did Ge₂Sb₂Te₅, the best-measured film, while one laboratory's films and two Te-rich glasses mostly read high. It followed the changes among bulk Ge–Ga–Se glasses, but among like tellurides it did worse than assuming none. Other temperatures are unchecked, and many such glasses soften or crystallise below 600 K.", "at_300_k_w_per_m_k": 0.165, "along_x_y_and_z_at_300_k_w_per_m_k": [0.159, 0.149, 0.187], "by_temperature_w_per_m_k": {"100 K": 0.146, "150 K": 0.156, "200 K": 0.161, "250 K": 0.163, "300 K": 0.165, "400 K": 0.166, "500 K": 0.167, "600 K": 0.167}}, "dielectric_response": {"method": "Perturbation theory in r²SCAN+rVV10 by our DFT code, on one shifted k-point, with the ions' part from the harmonic modes at Γ. One soft mode can dominate that part in a cell.", "known_error": "These weren't checked against measurements, and defect levels in a quenched cell's gap can inflate them. In 99 chalcogenide cells the electronic constant was a median 6% above that of a method in VASP, and the static one 9%. In this cell, the program warned that the k-points may be too few for this response.", "electronic_dielectric_constant": 9.99, "static_dielectric_constant": 13.0, "mean_born_charges_e": {"As": 0.19, "Ge": 2.07, "Se": -1.48}}, "run_times": ["r²SCAN+rVV10 relaxation, perturbation theory with a field and Allen–Feldman sums in our DFT code (98 atoms): 827 s on 16 vCPUs (AMD EPYC)."]}